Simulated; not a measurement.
{"formula": "Tl2NdSmS4", "space_group": "P2/m", "property": "refractive index and optical absorption", "method": {"name": "r²SCAN+rVV10 by independent particles, moved to HSE06's gap, without excitons, local fields, phonons or spin–orbit coupling", "program": "our DFT code", "known_error": "We have no test with 4f electrons held in the core, and in our tests on 54 other crystals with direct gaps over 1.2 eV, it missed the refractive index measured below the gap by 3% on average."}, "notes": ["If p, d or f levels of Tl form a band edge, spin–orbit coupling mixes them, which can brighten a weak or forbidden transition, though not one that parity forbids, and can shrink the spread between polarisations. The 4f electrons of Nd and Sm are held in the core, so every transition from or to them is missing, and the real crystal can absorb light below these onsets.", "The onsets share the error of HSE06's gap. In our tests on six semiconductors with 4f electrons in the core, HSE06's gap was narrower than the measured one, mostly an edge of absorption, by 0.35 eV on average and by up to 0.6.", "Coordinates of k are in the reciprocal axes of the conventional cell.", "The remaining notes are on the crystal's structure and ground state.", "Nd and Sm are calculated as trivalent, with their 4f electrons held in the core, so those moments and levels are left out. Their PAW files are pslibrary's, regenerated with an added f projector that was set by agreement with VASP.", "Sm's empty 4f level may really lie below the conduction band, and narrow the gap.", "The gap in r²SCAN+rVV10 is typically 20 to 30% too narrow, by our tests.", "The ground state's values with spin–orbit coupling are our DFT code's without it, plus the changes that VASP finds in r²SCAN, since our DFT code can't add it with our PAW files that hold 4f electrons in the core."], "structure": {"cell": {"a": 7.124, "b": 4.113, "c": 7.805, "beta": 107.71}, "sites": [["Tl", "1a", 0, 0, 0], ["Tl", "1e", 0.5, 0.5, 0], ["Nd", "1f", 0, 0.5, 0.5], ["Sm", "1g", 0.5, 0, 0.5], ["S", "2m", 0.2388, 0, 0.7067], ["S", "2n", 0.2681, 0.5, 0.2947]], "relaxed_in": "r²SCAN+rVV10", "starting_structure": "a calculated one from the Alexandria database"}, "values": {"refractive_index_at_long_wavelengths": 2.58, "electronic_permittivity": 6.67, "refractive_index_at_589_nm": 2.77, "refractive_index_at_589_nm_by_polarisation": {"along b": 2.75, "along a": 2.75, "perpendicular to the ab plane": 2.8}, "birefringence_at_long_wavelengths": 0.037, "birefringence_at_589_nm": 0.048, "abbe_number": null, "onset_of_direct_absorption_at_1_per_μm_eV": 3.02, "onset_above_band_gap_eV": 0.89, "onset_of_direct_absorption_at_10_per_μm_eV": 3.81, "direct_absorption_at_589_nm_per_μm": 0, "efficiency_of_an_ideal_solar_cell_0.5_μm_thick_by_direct_absorption_percent": 3.1}, "ground_state": {"method": "r²SCAN+rVV10", "program": "our DFT code", "energy_above_hull_meV_per_atom": 1, "magnetic_order_without_4f_moments": "none"}, "notes_on_the_results": {"notes": ["Every transition is moved up by 0.43 eV, which makes the least direct gap 2.25 eV, as in HSE06. The band gap in HSE06 is 2.13 eV, and without phonons nothing is absorbed between the two.", "The transition across r²SCAN+rVV10's least direct gap, at the zone-boundary point k = (0, 0, 0.5), is forbidden or nearly so: its Kane energy 2|p|²/m is under 0.01 eV. The first transition at that point whose mean Kane energy is 1 eV or more lies 1.37 eV higher.", "Direct absorption that is under 1 per μm, but can still matter in a thick piece, begins at the least direct gap of 2.25 eV.", "Some polarisation reaches 1 per μm at 2.97 eV, and at 3.17 eV all of them do, a spread of 0.20 eV. The first polarisation lies perpendicular to the ab plane and the last along a, 88° apart.", "Up to 9 eV, the mean ε₂, smoothed by 0.1 eV, has peaks of 14 at 5.1 eV and 3.4 at 8.2 eV.", "The mean index rises by 0.1632 from 656 to 486 nm, for an Abbe number of 10.9, which doesn't count, since the crystal absorbs at or near those wavelengths.", "Sunlight (AM1.5G) offers 11.9 mA/cm² above the band gap of 2.13 eV, of which a film 500 nm thick on a mirror, with no reflection at its front, absorbs 1.9 by direct transitions. With only the radiative loss of a perfect absorber with that gap, a film's efficiency would be 3.1%."]}, "run_times": {"this_property": ["Our DFT code, HSE06 single point with band energies (8 atoms, 50 k-points, bands at 6 k-points): 1.7 min on 16 vCPUs (Intel Xeon).", "Our DFT code, r²SCAN+rVV10 single point with independent-particle optics (8 atoms, 80 k-points, 86 bands, k·p interpolation between the k-points): 57 s on 4 vCPUs (Intel Xeon).", "Our DFT code, r²SCAN+rVV10 single point with independent-particle optics (8 atoms, 80 k-points, 1 k-point for the optics, 25 empty bands): 31 s on 4 vCPUs (Intel Xeon).", "Together these used 33 vCPU-minutes."]}}